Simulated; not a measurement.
{"formula": "Cu2HgGeS4", "space_group": "Pmn2_1", "property": "point defect", "of": {"defect": "Cu vacancy"}, "method": {"name": "r²SCAN supercell at one k-point, searched from several starting structures in PBEsol, corrected for its size, and set against HSE06's band edges", "program": "VASP 6.6.1, with our DFT code for the band edges and the permittivity, and pydefect 0.10.1 for the correction", "known_error": "This sort of defect wasn't checked systematically, but donors' levels deeper than 0.1 eV were 0.4 eV from measured ones on average, and anion vacancies' 0.6 eV; formation energies were 0.5 eV off for Schottky and Frenkel pairs, nearly all in halides, and a like calculation of neutral oxygen vacancies was 0.8 eV off."}, "notes": ["The remaining notes are on the crystal's structure and ground state.", "r²SCAN puts Cu's and Ag's filled d levels too high, so such a compound's gap is typically 0.6 to 1.1 eV too narrow, and can close."], "caution": "Some of these results are doubtful; see the notes after them.", "values": {"host_band_gap_eV": 1.19, "stable_charges": [0, -1], "transition_levels": [{"charges": "0/-1", "above_valence_band_eV": 0.05, "below_conduction_band_eV": 1.13, "kind": "shallow acceptor"}], "formation_energy_with_fermi_level_at_valence_band_top_eV": {"0": 0.8, "-1": 0.85}, "formation_energy_with_fermi_level_in_mid_gap_eV": 0.25, "growth_for_these_energies": {"favours_the_defect": "most", "chemical_potentials_from_elements_at_0_K_eV": {"Cu": -0.43}, "in_equilibrium_with": ["elemental Hg", "solid GeS₂ from the Materials Project", "solid HgS from the Materials Project", "solid Cu₅Ge₂S₇ (structure by analogy)"]}}, "structure": {"cell": {"a": 7.704, "b": 6.544, "c": 6.316}, "sites": [["Cu", "4b", 0.2495, 0.1698, 0], ["Hg", "2a", 0, 0.3448, 0.4947], ["Ge", "2a", 0, 0.6776, 0.0033], ["S", "2a", 0, 0.3432, 0.091], ["S", "2a", 0, 0.7088, 0.6479], ["S", "4b", 0.2297, 0.8446, 0.1382]], "relaxed_in": "r²SCAN", "starting_structure": "a calculated one from the Materials Project"}, "ground_state": {"method": "r²SCAN", "program": "our DFT code", "energy_above_hull_meV_per_atom": 1, "magnetic_order": "none"}, "notes_on_the_results": {"notes": ["Charges from +1 to −1 were calculated, in a supercell of 64 atoms whose images lie 11.9 Å apart. There, at one mean-value k-point, away from Γ, VASP relaxed six defect structures with PBEsol, and then, with r²SCAN, the best at each charge that the defect held. A relaxation stops, often at its first step in the second functional, once it is predicted to gain under 4 meV more in the first or 8 meV in the second, and that gain is counted. One that runs out of steps may have up to 50 meV left. The size correction (after Kumagai and Oba) uses a static permittivity of 11.6 to 15.2 by axis, from our DFT code's perturbation theory with r²SCAN. That functional gives this crystal a direct gap of only 0.36 eV, so the permittivity is a rough one, from a coarse k-mesh that avoids the points of high symmetry.", "Aligned by the mean electrostatic potential, HSE06's valence-band top lies 0.65 eV below r²SCAN's, and its conduction-band bottom 0.16 eV above r²SCAN's, whose gap is 0.38 eV with the supercell's settings. These values leave out spin–orbit coupling, which narrows the ground state's gap by 0.02 eV. Unless it is said below, a deep level stays put while those edges move, so its depth changes by that edge's shift.", "The level (0/−1) is shallow: no deeper state of its hole was found by a search that began in PBEsol, and a hydrogen-like model with a calculated band mass of 0.66 free-electron masses binds it by roughly 0.051 eV.", "At a charge of −1, its 4 nearest S (at first 2.30 Å away) move about 0.05 Å inwards.", "These energies put the crystal 1 meV per atom above its competing phases of other formulas, which is within the functional's error, so it is taken as level with them, which narrows the chemical potentials' range or fixes them.", "With the Fermi level less than 0.34 eV below the conduction-band bottom its energy is below zero, so it would form until it had pushed the Fermi level back.", "Another form of this crystal is 2 meV per atom lower, so this one may be unstable to a distortion that this supercell can't hold."]}, "run_times": {"this_property": ["Our DFT code, r²SCAN single point (16 atoms, 36 k-points): 14 s on 4 vCPUs (AMD EPYC).", "Our DFT code, HSE06 single point with band energies (16 atoms, 54 k-points, bands at 1 k-point): 3.7 min on 16 vCPUs (AMD EPYC).", "Our DFT code, r²SCAN single point with band energies (16 atoms, 64 k-points, bands at 4 k-points): 24 s on 4 vCPUs (AMD EPYC).", "Our DFT code, r²SCAN DFPT permittivity and Born charges with their ground state (16 atoms, 36 k-points): 5.1 min on 16 vCPUs (AMD EPYC).", "Our DFT code, r²SCAN DFPT Γ-point phonons with their ground state (16 atoms, 36 k-points): 39 min on 16 vCPUs (AMD EPYC).", "pydefect, finite-size charge corrections, 5 runs: 2 s each on 4 vCPUs (AMD EPYC), summing to 10 s.", "Its runs, timed or not, include those on the perfect crystal, and any on an element, but not those behind its hull of competing phases."]}}